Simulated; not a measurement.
{"formula": "SnTe2", "space_group": "P2_1/m", "property": "orbital make-up of the electronic states", "method": {"name": "r²SCAN+rVV10, with Löwdin's projections of the states", "program": "our DFT code", "known_error": "In our tests on 61 crystals, our DFT code and VASP agreed within 0.05 eV on a centre and 1 point on a share nine times in ten, but another choice of orbitals often changes a share by 10 to 60% of itself, and typically moves a centre by 0.1 eV, or by 0.3 for an early metal's d and 0.7 for a metal's p."}, "notes": ["Our DFT code projects the states on free atoms' orbitals, made orthogonal by Löwdin's method, and our own script averages over energy, so counts and shares are approximate.", "A shell's centre is the mean energy of the middle 80% of its filled states, over all its element's atoms, and its marks are the means around their 10% and 90% points. Its count includes its share of the bonds, so a formally empty shell has one too.", "Energies are from the Fermi level, and states are counted down to −17 eV. A shell may have gaps between its marks, so its centre is a mean and needn't be a level. Weight in a distant band can pull a mark far out, and the centre too.", "Densities of states are of both spins, and are converged to about 5%, except beside narrow peaks and in dips. Those at the Fermi level are averaged over about 0.1 eV, so beside a steep edge they take in its tail.", "The rest of the states lies in shells that aren't named, such as most elements' outer s, or in no orbital, as between the atoms.", "These states are calculated without spin–orbit coupling, which would split Sn 5p and Te 5p."], "structure": {"cell": {"a": 6.234, "b": 4.261, "c": 7.416, "beta": 100.94}, "sites": [["Sn", "2e", 0.0328, 0.25, 0.237], ["Te", "2e", 0.2659, 0.25, 0.9255], ["Te", "2e", 0.6748, 0.25, 0.5383]], "relaxed_in": "r²SCAN+rVV10", "starting_structure": "a calculated one from the Open Quantum Materials Database"}, "values": {"filled_shells": {"Sn 5s": {"electrons_per_atom": 1.6, "centre_eV": -6.89, "lower_mark_eV": -10.9, "upper_mark_eV": -1.8}, "Sn 5p": {"electrons_per_atom": 2.2, "centre_eV": null, "lower_mark_eV": null, "upper_mark_eV": -1.3}, "Te 5s": {"electrons_per_atom": 1.8, "centre_eV": -11.19, "lower_mark_eV": -12.7, "upper_mark_eV": -6.6}, "Te 5p": {"electrons_per_atom": 4.2, "centre_eV": -2.73, "lower_mark_eV": -6.0, "upper_mark_eV": -0.8}}, "states_at_the_fermi_level_per_eV_per_atom": 0.2, "mean_states_per_eV_per_atom_in_ranges_from_the_fermi_level": {"−1.5 to 0 eV": 0.61, "−0.3 to 0 eV": 0.31, "0 to 0.3 eV": 0.13, "0 to 1.5 eV": 0.43}, "shares_at_the_fermi_level_percent": {"Te 5p": 73, "Sn 5s": 12, "Sn 5p": 10, "Te 5s": 3, "the rest": 3}, "states_at_the_fermi_level_per_eV_per_atom_of_its_element": {"Sn 5s": 0.07, "Sn 5p": 0.057, "Te 5s": 0.009, "Te 5p": 0.21}}, "ground_state": {"method": "r²SCAN+rVV10", "program": "our DFT code", "energy_above_hull_meV_per_atom": 48, "magnetic_order": "none"}, "notes_on_the_results": {"notes": ["Part of Sn 5p lies far down, among the s bands, which pull its lower mark down to −11.5 eV, and can pull its centre too, which comes out at −4.04 eV, so neither is given as a value.", "Within 1.5 eV of the Fermi level the density of states, per eV and atom and averaged over about 0.1 eV, is highest (0.83) at the lower end of that range. Within 1.5 eV of the Fermi level it is lowest (0.13) at +0.15 eV.", "The remaining notes are on the crystal's structure and ground state.", "Another structure of this formula, one built by analogy with a form of SnS₂, in space group P6_3mc, lies 5 meV per atom below the crystal."]}, "run_times": {"this_property": ["Our DFT code, r²SCAN+rVV10 single point with density of states (6 atoms, 240 k-points, 1,584-point k-mesh for the density of states): 39 s on 16 vCPUs (AMD EPYC)."]}}